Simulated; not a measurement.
{"formula": "Cs2InSbI6", "space_group": "R-3", "property": "optical response and colour of a metal", "method": {"name": "r²SCAN+rVV10", "program": "dft", "known_error": "In our tests on 21 metals, its reflectance near 633 nm missed the measured one by 4 percentage points in the median, but by 19 to 28 in copper, TiN and AuAl₂, and in an earlier test by 38 in VN."}, "notes": ["The spectrum is that of independent particles, without local fields or spin–orbit coupling. The free electrons' damping isn't calculated, but taken as 0.1 eV. The transitions between bands are smeared by 0.1 eV, and their lifetimes, which would smooth peaks and dips, are left out.", "A reflectance is a flat surface's at normal incidence, and the colour is that of its mirror reflection in daylight. They and ε are means over polarisations. The film is free-standing and has that mean ε, and the sunlight is AM1.5G. The sphere is far smaller than the wavelength, and a value for a range is a mean over photon energy. The dip is the lowest clear local minimum from 390 to 750 nm, and its place is only rough.", "The remaining notes are on the crystal's structure and ground state.", "The ground state's two gaps alone don't show whether spin–orbit coupling has inverted the bands."], "caution": "Some of these results are doubtful; see the notes after them.", "structure": {"cell": {"a": 8.705, "c": 20.978}, "sites": [["Cs", "6c", 0, 0, 0.2498], ["In", "3a", 0, 0, 0], ["Sb", "3b", 0, 0, 0.5], ["I", "18f", 0.0075, 0.4674, 0.249]], "relaxed_in": "r²SCAN+rVV10", "starting_structure": "a calculated one from the Alexandria database"}, "values": {"unscreened_plasma_energy_of_free_electrons_eV": null, "polarisation_of_plasmon_and_onset": "none, as they are those of the mean ε", "lowest_plasmon_eV": null, "interband_onset_eV": null, "reflectance_percent": {"450 nm": 22, "550 nm": 30, "633 nm": 45, "650 nm": 44}, "permittivity_at_633_nm": {"ε1": -1.4, "ε2": 10}, "dip_in_reflectance": {"wavelength_nm": 500, "reflectance_percent": 10}, "interband_ε2": {"0.5 eV": 3.9, "0.75 eV": 4.6, "1 eV": 9.4, "1.25 eV": 11, "1.5 eV": 11, "2 eV": 8.8, "3 eV": 3.6, "5 eV": 1.2}, "plasmonic_quality_−ε1/ε2_at_633_nm": 0.14, "colour_CIELAB": {"L*": 62, "a*": 23, "b*": 18, "C*": 29}, "sunlight_absorbed_by_an_opaque_piece_percent": 66, "daylight_through_a_10_nm_film_percent": 66, "width_of_hyperbolic_range_eV": 0.0, "absorption_of_a_small_sphere_in_water_um2_per_um3": {"400 to 700 nm": 24, "700 to 1350 nm": 6.4}, "mean_interband_ε2_from_800_to_2500_nm": 8.3}, "ground_state": {"method": "r²SCAN+rVV10", "program": "dft", "energy_above_hull_meV_per_atom": 65, "magnetic_order": "none"}, "notes_on_the_results": {"notes": ["In this method it is a semimetal, whose few free carriers depend on how the Fermi level is smeared. Their plasma energy comes out about 0.1 eV, which is too rough to count as a value, and the plasmon gets none either.", "Up to 8 eV, the mean ε₂ of the transitions between bands has local peaks of 12 at 1.8 eV, 5.3 at 2.8 eV, 4.9 at 3.6 eV and 5.8 at 6.6 eV. It is already over 1 at 0.3 eV, the lowest energy that is looked at, so no onset is given.", "Between 0.5 and 5 eV, a small sphere of it in water absorbs with its most prominent peak at 2.19 eV, where its cross-section for each volume is 45 μm² per μm³ and ε is −1.4 + 3.9i. The sphere's plasmon needs ε₁ near −3.5 and a small ε₂.", "The remaining notes are on the crystal's structure and ground state.", "The ground state's bands, in r²SCAN+rVV10, touch or overlap only slightly, and that functional can close a real gap."]}, "run_times": {"this_property": ["r²SCAN+rVV10 single point with independent-particle optics (10 atoms, 5×5×5 k-mesh, 193 bands, k·p interpolation between the k-points): 51 s on 16 vCPUs (Intel Xeon)."]}}